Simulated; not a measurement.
{"film": "amorphous In–Ga–Zn oxide (In:Ga:Zn = 1:1:2)", "defect": "an oxygen vacancy", "method": "Plane-wave PAW DFT in VASP 6.6.1, with the potentials In_d, Ga_d_GW, Zn, O and H, at 450 eV, in a periodic amorphous cell of about 72 metal atoms, made self-consistent at the one k-point (¼, ¼, ¼). Each run begins with a rough one in PBEsol, which in a charged cell gives a BRMIX warning, as it starts from neutral atoms. Every run is a single point at a structure that r²SCAN relaxed in our DFT code, in a cell that a learned potential had quenched. A defect's structure is a minimum from a search about one site. It needn't be the lowest there, nor its charge the stable one. The cell has one defect for about 100 O, and a uniform background cancels any charge. Its O are matched to the perfect film's by the least movement, which also names any vacant site, and a distance from the defect is from the nearest of that site and its H. r²SCAN and LAK are meta-GGAs, and HSE06 is a screened hybrid. A quadrupole coupling, as NMR sees it, is C_Q = eQV_zz/h, where V_zz is the largest principal value in size of the electric field gradient at the nucleus, with the atoms at rest and no spin. η is that tensor's asymmetry, from 0 to 1, and near 1 the sign of C_Q means little. Q is 2.85783 for ²H, −25.58 for ¹⁷O, 772 for ¹¹⁵In, 107 for ⁷¹Ga and 122 for ⁶⁷Zn, in mb (Pyykkö, Mol. Phys. 116, 1328, 2018), the last good to 8%. The cores are frozen, so their polarisation is left out. The atoms described are any H, any hydroxyl's O, the nearest metal to any H on metal and, where electrons are trapped, the nearby metal or pair of metals whose spheres gain most s electrons in r²SCAN. Beside an H, those must also match the metals that hold the electrons in our DFT code. If that leaves no O or no metal, the most changed one is added, which is that within 4 Å whose 1s level the defect moves most, up or down. In, Ga and Zn count as bonded to O within 2.65, 2.35 and 2.5 Å, and to H within 2.45, 2.2 and 2.25, and H to O within 1.3.", "film's_making": "The film is modelled by 8 cubic, periodic and stoichiometric cells of 162 atoms, with no surface and no hydrogen of their own. A learned potential cooled each from a melt, at 30 K/ps from 1,900 to 700 K, at no pressure. Most compositions were cooled more slowly, but those like this one then tend to crystallise. r²SCAN relaxed the cells to zero pressure, though a cube keeps a shear stress of about 1 GPa, and aged them: it put a vacancy (neutral, and +2) or a proton at each O, or a hydride beside each metal atom, relaxed, undid that and relaxed again, and kept any form that was over 0.04 eV lower with no O–O or metal–metal bond. A wider search can still find lower ones. A sputtered or ALD film isn't made so, and its structure may differ.", "known_errors": "Against PySCF's r²SCAN with all electrons in 11 small molecules, the gradients at In, Ga and Zn were on average 10 to 12% too small with the usual potentials, and 2 to 4% with semicore ones, which free the next s and p shells. With either they were about 4% too small at O, and 3% too large at H. In four cells of amorphous InGaZnO₄, semicore potentials raised In's by 10%, Ga's by 9% and Zn's by 4%. No value here is corrected for that. In five defects' cells with the usual potentials, a cutoff of 600 eV or four k-points moved an element's in r²SCAN by under 1% on average. No larger cell was tried, and no second code has repeated a film.", "lab_check": "Against seven measured couplings of Zn, Ga and O in crystalline oxides and hydroxides, r²SCAN's median miss was 20%, which misses our bar of 15%, LAK's 20% and HSE06's 18%. r²SCAN's were 20 to 26% too small at three Ga, 43% at the one Zn, and up to 17% too large at three O. With semicore potentials, which we tried afterwards, its median miss was 18%. We found none at In or H, or in a film.", "series": "Quadrupole couplings: oxygen vacancies in amorphous In–Ga–Zn oxide (In:Ga:Zn = 1:1:2)", "cell": {"name": "cell 5, site 159", "atoms_with_no_defect": "In18 Ga18 Zn36 O90", "side_Å": 12.83, "film's_density_g/cm³": 5.67}, "charge": "0", "metals_about_the_vacant_site_in_the_perfect_film": "Ga2Zn", "atoms_within_4_Å_of_the_defect_or_described_below,_by_their_numbers_in_this_cell,_xyz_in_Å": "the vacant site: 0.00 0.00 0.00; Ga 27: 1.16 -0.02 0.93; Ga 21: -1.28 0.69 0.96; Zn 63: -0.05 -1.55 -1.27; O 119: -2.10 -0.86 1.46; O 109: 2.14 -1.63 0.62; O 147: 0.19 2.79 -0.75; O 136: -2.37 1.67 -0.21; O 110: 2.63 1.19 0.90; O 122: 1.11 0.13 2.84; O 98: -1.72 -1.31 -2.19; O 137: -0.15 -3.23 -0.25; O 134: 2.32 1.02 -2.13; O 158: -1.22 1.79 2.53; O 76: 1.32 -1.63 -2.70; Zn 45: 0.84 2.31 -2.51; Ga 29: 1.22 -3.17 1.07; Zn 39: -1.82 0.41 -3.05; Ga 26: 3.50 1.30 -0.72; Zn 68: -1.62 3.50 -0.52", "nuclei": [{"nucleus": "¹⁷O of atom 122", "is": "the most changed O within 4 Å", "neighbours_(and_how_many_O_each_metal_has)": "Ga at 1.93 Å (3 O), Zn at 1.96 Å (4 O), In at 2.13 Å (5 O), Zn at 2.25 Å (5 O)", "from_the_defect_Å": 3.06, "in_the_perfect_film": "Ga at 1.86 Å (4 O), Zn at 1.97 Å (4 O), In at 2.15 Å (5 O), Zn at 2.31 Å (5 O)", "moved_from_there_Å": 0.06, "in_the_perfect_film_in_r²SCAN": {"C_Q_MHz": 3.25, "η": 0.45}, "C_Q_MHz": {"r²SCAN": 2.68, "LAK": 2.48, "HSE06": 2.85}, "η": {"r²SCAN": 0.3, "LAK": 0.33, "HSE06": 0.3}}, {"nucleus": "⁷¹Ga of atom 27", "is": "a metal with a share of the trapped electrons", "neighbours": "O at 1.90, 1.92 and 1.93 Å; nearest metal Ga at 2.54 Å", "from_the_defect_Å": 1.48, "in_the_perfect_film": "O at 1.80, 1.84, 1.85 and 1.86 Å; nearest metal In at 2.95 Å", "moved_from_there_Å": 0.35, "s_electrons_gained_in_r²SCAN": 0.1, "in_the_perfect_film_in_r²SCAN": {"C_Q_MHz": -13.1, "η": 0.82}, "C_Q_MHz": {"r²SCAN": -21.8, "LAK": -22.9, "HSE06": -23.1}, "η": {"r²SCAN": 0.39, "LAK": 0.37, "HSE06": 0.36}}, {"nucleus": "⁷¹Ga of atom 21", "is": "a metal with a share of the trapped electrons", "neighbours": "O at 1.82, 1.87 and 1.91 Å; nearest metal Ga at 2.54 Å", "from_the_defect_Å": 1.75, "in_the_perfect_film": "O at 1.81, 1.85, 1.88 and 1.89 Å; nearest metal Ga at 3.05 Å", "moved_from_there_Å": 0.18, "s_electrons_gained_in_r²SCAN": 0.05, "in_the_perfect_film_in_r²SCAN": {"C_Q_MHz": -11.7, "η": 0.79}, "C_Q_MHz": {"r²SCAN": -9.4, "LAK": 9.0, "HSE06": -9.8}, "η": {"r²SCAN": 0.95, "LAK": 0.96, "HSE06": 0.91}}], "other_atoms_within_4_Å": {"columns": "the atom (and its neighbours), its distance from the defect in Å, C_Q in MHz in the perfect film in r²SCAN, the same here in r²SCAN, LAK and HSE06, and η here in r²SCAN", "rows": ["Zn 63 (3 O, was 4 O) 2.00 8.3 26.4 26.5 26.6 0.27", "O 119 (GaZn2) 2.70 3.63 3.62 3.33 3.77 0.96", "O 109 (Ga2Zn) 2.77 5.14 4.91 4.55 5.13 0.23", "O 147 (InZn2) 2.90 4.00 3.55 3.28 3.77 0.55", "O 136 (Ga2Zn) 2.90 5.29 5.10 4.76 5.32 0.55", "O 110 (InGa2) 3.02 5.12 5.16 4.78 5.42 0.47", "O 98 (Zn4) 3.08 1.69 2.03 1.92 2.07 0.57", "O 137 (Ga2Zn) 3.24 4.85 4.82 4.52 5.00 0.64", "O 134 (Ga2Zn) 3.32 5.60 5.38 4.97 5.60 0.55", "O 158 (GaZn3) 3.33 -2.88 -2.86 -2.69 -2.99 0.42", "O 76 (Ga2Zn) 3.42 5.32 5.54 5.14 5.76 0.16", "Zn 45 (4 O) 3.51 -14.1 -12.0 -12.2 -12.7 0.82", "Ga 29 (4 O) 3.57 11.0 13.2 13.1 13.6 0.49", "Zn 39 (3 O) 3.58 53.7 53.7 54.5 54.1 0.21", "Ga 26 (4 O) 3.80 -9.4 -9.6 -9.5 -9.9 0.41", "Zn 68 (4 O) 3.89 -13.0 -14.0 -14.1 -14.6 0.08"]}, "run_times": ["r²SCAN ground state, with core levels and field gradients, in VASP, 2 runs (161 to 162 atoms): 559 to 622 s each on 16 vCPUs (AMD EPYC).", "LAK ground state, with core levels and field gradients, in VASP (161 atoms): 1,067 s on 16 vCPUs (Intel Xeon).", "HSE06 ground state, with core levels and field gradients, in VASP (161 atoms): 2,113 s on 16 vCPUs (Intel Xeon)."]}